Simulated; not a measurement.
{"formula": "MnPS3", "space_group": "C2/m", "property": "core-level binding energy in X-ray photoemission", "of": {"line": "P 2p3/2"}, "method": {"name": "HSE06 without the valence electrons' spin–orbit coupling, with a core electron taken out of one atom in a supercell of 50 atoms, and the valence electrons relaxed (ΔSCF)", "program": "dft", "known_error": "In our tests without moments, this calculation in HSE06 missed 25 measured lines of B to Ti by 0.45 eV on average, mostly on the low side."}, "notes": ["The spins were started in the crystal's antiferromagnetic order.", "Counted from the valence band's top, an energy tells as much of that top as of the atom's charge, and a spectrum that is counted from the Fermi level would lie higher.", "The energies are the calculation's own, with no measured line to set their scale. In the supercell, the DFT code's search for a lower state of the electrons was off. Satellites, vibrations and surfaces are left out.", "The remaining notes are on the crystal's structure and ground state.", "Without a U, the gap in r²SCAN+rVV10 of a compound with moments on an open d shell can be several times too narrow.", "r²SCAN+rVV10 can choose the wrong magnetic order, or give one to a crystal that really has none."], "values": {"binding_energy_from_the_valence_band_top_eV": 130.57, "counted_from": "the valence band's top"}, "structure": {"cell": {"a": 6.03, "b": 10.45, "c": 6.781, "beta": 107.02}, "sites": [["Mn", "4g", 0, 0.1673, 0], ["P", "4i", 0.4438, 0, 0.8305], ["S", "4i", 0.2558, 0, 0.248], ["S", "8j", 0.2449, 0.3373, 0.2497]], "relaxed_in": "r²SCAN+rVV10", "starting_structure": "a calculated one from the Materials Project"}, "ground_state": {"method": "r²SCAN+rVV10", "program": "dft", "energy_above_hull_meV_per_atom": 0, "magnetic_order": "antiferromagnetic"}, "notes_on_the_results": {"notes": ["The same calculation in plain r²SCAN gives 132.89 eV. Part of that difference is the core's own, and alike in all of the element's crystals.", "The hole leaves the supercell charged. The DFT code adds 0.33 eV for its periodic images, with the electrons' permittivity of 4.5 to 7.1 that it gives in PBEsol+U."]}, "run_times": {"this_property": ["HSE06 single point (10 atoms, 45 k-points, spin-polarised): 34 s on 16 vCPUs (AMD EPYC).", "PBEsol+U DFPT permittivity and Born charges with their ground state (10 atoms, 100 k-points, further k-points of its own for the field's response, spin-polarised): 46 s on 16 vCPUs (AMD EPYC).", "pydefect, image-charge correction: 2 s on 4 vCPUs (AMD EPYC).", "HSE06 ΔSCF core-level binding energy from a ground state and a core-hole run (50 atoms, 9 k-points, spin-polarised): 58 min on 32 vCPUs (AMD EPYC).", "r²SCAN+rVV10 single point (10 atoms, 45 k-points, spin-polarised): 18 s on 4 vCPUs (AMD EPYC).", "r²SCAN single point (10 atoms, 45 k-points, spin-polarised): 11 s on 4 vCPUs (AMD EPYC).", "r²SCAN ΔSCF core-level binding energy from a ground state and a core-hole run (50 atoms, 9 k-points, spin-polarised): 2.0 min on 16 vCPUs (AMD EPYC).", "Together these used 32 vCPU-hours."]}}